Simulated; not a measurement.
{"property": "core-level binding energies and their shifts (XPS)", "surface": "bare cubic TaN(100), distorted", "species": "TaCl5 (tantalum pentachloride), adsorbed whole. Its Ta is bonded to 1 N and 2 Ta of the surface; 4 of its Cl are each bonded to 1 Ta of the surface.", "structure_from": "r²SCAN+rVV10 in our DFT code relaxed it, after a search with a learned potential. It's the lowest structure found in which the adsorbate stays whole, and its reactions, which may lead lower, weren't searched for. In that functional it lies at -5.77 eV from the clean slab and the free adsorbate.", "series": ["Core levels after adsorption of compounds of Ta on bare cubic TaN(100), distorted, changing the ligands", "Core levels after adsorption of the compounds MCl5 on bare cubic TaN(100), distorted, changing the central atom M"], "slab": "The slab was cut from the bulk crystal, with 3 atomic layers. The lowest is held at the bulk's places. The best arrangements from annealing with the learned potential PET-MAD-S were at most 0.01 eV lower in DFT. Here its cell has 49 Ta, 48 N and 5 Cl in all, on 1.54 nm², which makes 0.65 of the added species per nm². Real cubic TaN has vacancies. This perfect, thin slab distorts, which lifts one top N in four and lowers the energy by about 0.17 eV for each top Ta. That pattern is this cell's, not a measured one, and an adsorbate can change it. The clean face is metastable, as a rearranged form of a slab of 64 atoms lies about 0.9 eV lower in r²SCAN+rVV10.", "definition": "A binding energy is the energy that takes one electron out of that atom's core shell, with the other electrons relaxed and the nuclei held, as in the main line of an X-ray photoelectron spectrum (XPS). It counts from the Fermi level. For a shift from a gas, the clean face's work function is added. A shift is this line less the other, so that a positive one is a higher binding energy. Its initial-state part is the change in the depth of the shell's Kohn–Sham level without a hole, and its final-state part is the rest, which is negative where the hole is better screened. Satellites, multiplets and vibrations are left out.", "method": "Plane-wave PAW DFT in VASP 6.6.1, in r²SCAN, RPBE and PBEsol, all on that one structure, with a cutoff of 450 eV, real-space projectors, Gaussian smearing of 0.15 eV, a Γ-centred 3×3 mesh, and the Coulomb kernel cut off across the vacuum. The PAW files are Ta_pv, N_GW and Cl_GW. Each energy is the difference of two self-consistent total energies, with and without the hole (ΔSCF). The hole is spherical and has no spin, and the rest of the core is frozen. The runs have no spin. The electron goes to the Fermi level. Our own classical correction, for a charge and its mirror image with the calculated dipole, takes out the repulsion of the hole's periodic images. Charges are Bader's, from critic2, and count the hole's own. They're only a rough guide to a shift, since a hole makes its atom's basin swell, and the border between two atoms of one element moves easily. So a species' gain of Bader electrons overstates what the hole draws from the slab, most of all where its atom is bonded to the surface. A bond here is a distance within about 0.4 Å of the sum of two covalent radii.", "scale": "The calculation gives only differences, so each functional is made to match one measured line of each element, which no shift depends on: Ta 4f7/2 at 21.6 eV from the Fermi level in tantalum (as given by the X-Ray Data Booklet); Cl 2p3/2 at 207.39 eV in HCl gas (as given by Beach, 1985); N 1s at 405.52 eV in NH3 gas (as given by Jana and Herbert, 2023).", "known_errors": "Our lab check was on faces of metals, clean and with atoms or small molecules. r²SCAN missed 19 measured shifts of the substrate's own top atoms by 0.07 eV on average, or 20% of their mean size (RPBE by 0.06 eV and PBEsol by 0.06 eV), and by 0.1 at most, and had the right sign in 15 of the 15 of 0.2 eV or more. It missed 34 binding energies by 0.20 eV on average, or 0.05% (RPBE by 0.26 eV and PBEsol by 0.27 eV), and by 0.7 at most. In a change of those from one species or surface to another it missed by 0.29 eV, or 23% of the changes' mean size. That met our own marks. It had no case like this one, with such a species on this sort of substrate, so these values' errors may be larger. A transition metal's own line in a compound is less sure: r²SCAN missed 6 measured shifts of Ti, Cr, Fe and Co between gases by 0.45 eV on average, or 18% (HSE06 by 0.30 eV). The scale of Ta is set in a metallic crystal, and carries over to other materials less well. On such scales r²SCAN's binding energies of gases were off from measurements by -0.1 to +0.1 eV for Sn, -1.2 to -0.3 eV for Ti, -1.1 to -0.3 eV for Cr, +0.3 to +0.4 eV for Fe and +0.2 to +0.9 eV for Co (at most 0.3%), and no other element was tested. A distance between such a line and another element's has that error too, and shifts between like compounds should be surer. On the molecules by which we chose the PAW files, r²SCAN's shifts differed on average from those of all-electron PySCF, whose whole core relaxes, by 0.19 eV for Ta (6%; 3 molecules; 0.07 eV in the final-state part alone), 0.09 eV for Cl (3%; 7 molecules; 0.03 eV in the final-state part alone) and 0.04 eV for N (1%; 8 molecules; 0.02 eV in the final-state part alone). In tests on Al, Cu or Ru, a line moved by 0.02 eV on average and 0.07 at most with the holes twice as far apart, at the same coverage (6 holes, in PBEsol); by 0.01 eV on average and 0.02 at most with a finer k-mesh (6 holes, in PBEsol); by 0.04 eV on average and 0.14 at most with a cutoff of 600 eV and exact projectors (6 holes, in r²SCAN). At the top of a tall species the holes' distance moved one by 0.11 eV. No thicker slab of a metal was tested. No shift of a surface species from a free molecule was checked against measurements, and such a one also has the error of the face's vacuum level. The lines are for this coverage, and include the field of the species in the other cells. In three PBEsol tests outside metals, a quarter of the coverage moved a line by 0.14 to 0.37 eV, or 14 to 27% of the species' change to the vacuum level. A line also depends on its structure: bonds 0.02 Å shorter moved one molecule's Hf 4f by 0.22 eV.", "substrate": {"about": "Its own lines are of a hole in a supercell of 128 atoms of the bulk crystal, at the slab's calculated lattice. The scales' crystals have lattices of their own, so even a pure metal's line can differ a little from the one that sets its scale.", "doubt": "Ta's levels in the clean slab's middle lie 0.8 eV higher than the bulk's, from the Fermi level in r²SCAN. So the slab is probably too thin, or too distorted, and its lines and shifts may be off by as much.", "binding_energy_eV": {"Ta 4f7/2": {"r²SCAN": 24.02, "RPBE": 23.92, "PBEsol": 23.89}, "N 1s": {"r²SCAN": 398.42, "RPBE": 398.45, "PBEsol": 398.64}}, "clean_face's_work_function_eV": {"r²SCAN": 3.28, "RPBE": 3.18, "PBEsol": 3.49}, "work_function_with_the_species_in_r²SCAN_eV": 4.62}, "lines": [{"line": "Ta 4f7/2", "atom": "Ta1", "which_is": "Ta in TaCl5, bonded to 5 Cl, and to N and 2 Ta of the surface", "atoms_like_it_with_itself": 1, "bond_lengths_ang": {"Cl": [2.41, 2.44, 2.44, 2.51, 2.51], "surface N": [2.22], "surface Ta": [2.83, 2.83]}, "height_over_the_clean_face's_outermost_heavy_atom_ang": 1.6, "binding_energy_eV": {"r²SCAN": 23.77, "RPBE": 23.61, "PBEsol": 23.58}, "shifts": [{"from": "the substrate's own line", "eV": {"r²SCAN": -0.25, "RPBE": -0.3, "PBEsol": -0.31}, "initial-state_part_in_r²SCAN_eV": -0.24, "final-state_part_in_r²SCAN_eV": -0.01}, {"from": "free TaCl5's Ta bonded to 5 Cl", "eV": {"r²SCAN": -6.8, "RPBE": -6.51, "PBEsol": -6.18}, "initial-state_part_in_r²SCAN_eV": -3.52, "final-state_part_in_r²SCAN_eV": -3.28}], "in_r²SCAN": {"bader_charge_without_and_with_the_hole_e": [1.84, 1.36], "species'_gain_of_bader_electrons_with_the_hole": 1.28, "correction_for_the_hole's_images_already_included_eV": 0.0}}, {"line": "Cl 2p3/2", "atom": "Cl2", "which_is": "Cl in TaCl5, bonded to Ta, and to Ta of the surface", "atoms_like_it_with_itself": 4, "bond_lengths_ang": {"Ta": [2.51], "surface Ta": [2.48]}, "height_over_the_clean_face's_outermost_heavy_atom_ang": 1.8, "binding_energy_eV": {"r²SCAN": 199.42, "RPBE": 199.43, "PBEsol": 199.43}, "shifts": [{"from": "free TaCl5's Cl bonded to Ta (the mean of 5 such atoms, at 205.97 eV in r²SCAN, which lie from 205.54 to 206.26)", "eV": {"r²SCAN": -3.27, "RPBE": -3.24, "PBEsol": -3.05}, "initial-state_part_in_r²SCAN_eV": -1.24, "final-state_part_in_r²SCAN_eV": -2.03}], "in_r²SCAN": {"bader_charge_without_and_with_the_hole_e": [-0.63, -0.03], "species'_gain_of_bader_electrons_with_the_hole": 0.63, "range_of_the_like_atoms'_initial-state_shifts_from_this_one_eV": [0.0, 0.3], "correction_for_the_hole's_images_already_included_eV": -0.01}}, {"line": "Cl 2p3/2", "atom": "Cl3", "which_is": "Cl in TaCl5, bonded to Ta", "atoms_like_it_with_itself": 1, "bond_lengths_ang": {"Ta": [2.41]}, "height_over_the_clean_face's_outermost_heavy_atom_ang": 4.0, "doubt": "The hole draws much of an electron from the slab, although it lies over 4 Å above the surface. That state may be weak in a spectrum, whose main line would then lie higher.", "binding_energy_eV": {"r²SCAN": 197.73, "RPBE": 197.82, "PBEsol": 197.82}, "shifts": [{"from": "free TaCl5's Cl bonded to Ta (the mean of 5 such atoms, at 205.97 eV in r²SCAN, which lie from 205.54 to 206.26)", "eV": {"r²SCAN": -4.96, "RPBE": -4.85, "PBEsol": -4.65}, "initial-state_part_in_r²SCAN_eV": -3.28, "final-state_part_in_r²SCAN_eV": -1.68}], "in_r²SCAN": {"bader_charge_without_and_with_the_hole_e": [-0.64, 0.01], "species'_gain_of_bader_electrons_with_the_hole": 0.77, "correction_for_the_hole's_images_already_included_eV": -0.11}}, {"line": "Ta 4f7/2", "atom": "Ta4", "which_is": "surface Ta bonded to 5 N, and to Cl and Ta of the species", "atoms_like_it_with_itself": 2, "bond_lengths_ang": {"N": [2.22, 2.24, 2.25, 2.29, 2.34], "species Cl": [2.44], "species Ta": [2.83]}, "height_over_the_clean_face's_outermost_heavy_atom_ang": -0.5, "binding_energy_eV": {"r²SCAN": 23.86, "RPBE": 23.73, "PBEsol": 23.7}, "shifts": [{"from": "the substrate's own line", "eV": {"r²SCAN": -0.17, "RPBE": -0.19, "PBEsol": -0.19}, "initial-state_part_in_r²SCAN_eV": -0.33, "final-state_part_in_r²SCAN_eV": 0.16}], "in_r²SCAN": {"bader_charge_without_and_with_the_hole_e": [1.8, 1.32], "correction_for_the_hole's_images_already_included_eV": 0.0}}, {"line": "N 1s", "atom": "N5", "which_is": "surface N bonded to 5 Ta, and to Ta of the species", "atoms_like_it_with_itself": 1, "bond_lengths_ang": {"Ta": [2.2, 2.2, 2.24, 2.25, 2.25], "species Ta": [2.22]}, "height_over_the_clean_face's_outermost_heavy_atom_ang": -0.6, "binding_energy_eV": {"r²SCAN": 398.01, "RPBE": 398.08, "PBEsol": 398.27}, "shifts": [{"from": "the substrate's own line", "eV": {"r²SCAN": -0.42, "RPBE": -0.37, "PBEsol": -0.36}, "initial-state_part_in_r²SCAN_eV": -0.45, "final-state_part_in_r²SCAN_eV": 0.03}], "in_r²SCAN": {"bader_charge_without_and_with_the_hole_e": [-1.79, -1.48], "correction_for_the_hole's_images_already_included_eV": 0.0}}, {"line": "Ta 4f7/2", "atom": "Ta6", "which_is": "surface Ta bonded to 5 N, and to Cl of the species", "atoms_like_it_with_itself": 2, "bond_lengths_ang": {"N": [2.15, 2.2, 2.2, 2.22, 2.3], "species Cl": [2.48]}, "height_over_the_clean_face's_outermost_heavy_atom_ang": -0.7, "binding_energy_eV": {"r²SCAN": 24.1, "RPBE": 23.95, "PBEsol": 23.91}, "shifts": [{"from": "the substrate's own line", "eV": {"r²SCAN": 0.08, "RPBE": 0.03, "PBEsol": 0.02}, "initial-state_part_in_r²SCAN_eV": -0.04, "final-state_part_in_r²SCAN_eV": 0.12}], "in_r²SCAN": {"bader_charge_without_and_with_the_hole_e": [1.96, 1.47], "correction_for_the_hole's_images_already_included_eV": 0.0}}], "agreement_of_the_functionals": {"shifts_whose_sign_they_agree_on": 6, "shifts_whose_sign_they_disagree_on": 0, "other_shifts_within_0.1_eV_of_zero_in_one_or_more": 1, "their_mean_span": "0.19 eV, or 8% of the shifts' mean size"}, "clean_face's_top_atoms'_binding_energies_in_r²SCAN_eV": ["N bonded to 5 Ta, 0.0 Å deep: 397.65", "Ta bonded to 5 N, 0.7 Å deep: 23.85", "N bonded to 5 Ta, 0.6 Å deep: 397.33"], "structure": {"about": "In Å, with z along the outward normal. The atoms with lines are numbered, and the rest of the species and the slab's nearest atoms follow.", "cell_ang": [[12.409, 0.0, 0.0], [0.0, 12.409, 0.0], [0.0, 0.0, 19.0]], "atoms": ["Ta1 0.00 0.00 0.00", "Cl2 -1.84 -1.70 0.20", "Cl3 -0.12 0.00 2.41", "Ta4 1.28 1.44 -2.08", "N5 -0.44 0.00 -2.18", "Ta6 -1.85 1.69 -2.28", "Cl 1.71 1.72 0.30", "Cl -1.84 1.70 0.20", "Cl 1.71 -1.72 0.30", "N -3.38 3.19 -2.12", "Ta -1.85 -1.69 -2.28", "N -0.20 3.13 -2.07", "N -1.78 1.35 -4.47", "N 2.96 0.00 -2.22", "Ta -0.05 0.00 -4.38", "Ta 1.28 -1.44 -2.08", "N 1.32 1.73 -4.35", "N -3.42 0.00 -2.20", "N 2.89 3.13 -2.21", "Ta -3.16 3.06 -4.34", "Ta -0.41 3.09 -4.30", "N -1.78 -1.35 -4.47", "Ta 2.67 0.00 -4.39", "Ta -1.68 4.77 -2.30", "N 2.89 -3.13 -2.21", "N -0.20 -3.13 -2.07", "Ta -3.52 0.00 -4.35", "N -3.38 -3.19 -2.12", "Ta -5.04 1.63 -2.31", "Ta 4.52 1.66 -2.31", "N 1.31 -1.73 -4.35", "Ta 2.99 3.10 -4.42", "Ta 1.16 4.78 -2.29"]}, "run_times": ["the ground state of a slab in VASP, in PBEsol and then RPBE and then r²SCAN (102 atoms): 1,545 s on 16 vCPUs (AMD EPYC).", "a core hole of a slab in VASP, in PBEsol and then RPBE and then r²SCAN, 6 runs (102 atoms): 1,502 to 2,447 s each on 16 vCPUs (AMD EPYC)."]}